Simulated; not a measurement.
{"formula": "Ba8RhPdAu2", "space_group": "P2/m", "property": "Mössbauer parameters", "of": {"nucleus": "197Au"}, "method": {"name": "r²SCAN", "program": "dft", "known_error": "Those of linear gold(I) were 11 to 38% too small, and those of square-planar gold(III) up to 1.9 mm/s off, most of all where the measured one is near zero."}, "notes": ["Spin–orbit coupling is left out, which can move the gradients at and beside Au. In our tests it moved some heavy elements' by next to nothing, and Bi's in Bi₂Se₃ by over half.", "The line was fitted to shifts from −1.47 to +2.45 mm/s, so one outside that range may be further off."], "structure": {"cell": {"a": 7.6, "b": 9.431, "c": 7.679, "beta": 90.44}, "sites": [["Ba", "2m", 0.2689, 0, 0.2995], ["Ba", "2n", 0.2786, 0.5, 0.3088], ["Ba", "4o", 0.2068, 0.2417, 0.8209], ["Rh", "1a", 0, 0, 0], ["Pd", "1b", 0, 0.5, 0], ["Au", "2l", 0.5, 0.2473, 0.5]], "relaxed_in": "r²SCAN", "starting_structure": "a calculated one from the Alexandria database"}, "values": {"sites": {"Au": {"isomer_shift_mm_per_s": null, "quadrupole_splitting_mm_per_s": 0.81, "Vzz_1e21_V_per_m2": 7.37, "asymmetry": 0.44, "Vzz_axis": "along b"}}}, "ground_state": {"method": "r²SCAN", "program": "dft", "energy_above_hull_meV_per_atom": 0, "magnetic_order": "none"}, "notes_on_the_results": {"notes": ["The parameters are for atoms at rest. Velocities are for the γ ray of 77.3 keV. The splitting has the sign of eQVzz, for the ground level's tabulated quadrupole moment Q of +547 mb (Stone, IAEA, INDC(NDS)-0833, 2021).", "At Au the isomer shift comes out as +8.65 mm/s.", "By Löwdin's projections in the DFT code, Au's d orbitals hold 9.71 electrons, and dxy + dx²−y² − (dxz + dyz)/2 − dz² is 0.00, with z along the axis of Vzz. These counts move charge from anions to cations, so they compare only between sites with like neighbours, and to about 0.03 electron. A positive imbalance makes Vzz more positive, but uneven p orbitals, which aren't counted, often outweigh it.", "The isomer shift is against a source in Pt, from the density at the nucleus by a straight line that is fitted to the measured shifts of 12 sites. It misses those by nearly a fifth of their range, so the shift isn't given as a value."]}, "run_times": {"this_property": ["r²SCAN single point with electric field gradients (12 atoms, 360 k-points): 2.5 min on 4 vCPUs (Intel Xeon).", "r²SCAN single point with electric field gradients on a coarser k-mesh as a check (12 atoms, 160 k-points): 95 s on 4 vCPUs (Intel Xeon).", "r²SCAN single point (12 atoms, 160 k-points): 27 s on 16 vCPUs (AMD EPYC).", "Together these used 23 vCPU-minutes."]}}